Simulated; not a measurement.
{"formula": "Sc4PtZn2Ga", "space_group": "R-3m", "property": "surface energy and work function", "of": {"face": "(1 0 -1 1)", "terminations": ["Sc, with Zn at 0.50 Å, Sc at 1.00 Å and Pt at 1.49 Å beneath it as cut", "Ga, with Sc at 0.51 Å beneath it as cut"]}, "method": {"name": "r²SCAN on a slab", "program": "dft", "known_error": "In our r²SCAN tests, work functions were 0.2 eV too low on average and up to 0.7 (37 faces of 16 crystals), and five elements' mean surface energies within 21% of measurement; compounds' are untested."}, "notes": ["The surface stress is rough: in our test on one face of a metal, it went from 0.8 to 1.9 N/m with the mesh and the thickness.", "The cut breaks 16.5 Sc–Zn (2.84 to 2.90 Å), 13.7 Sc–Sc (3.27 to 3.37 Å), 11.0 Sc–Ga (2.89 to 2.90 Å), 8.2 Zn–Ga (3.29 Å), 5.5 Pt–Zn (3.34 Å) and 5.5 Sc–Pt (2.86 Å) bonds per nm², for the two new faces together.", "The slab's two sides differ, so its energy and stress are their means, and any pair of numbers is in the order of the terminations.", "The slab is bare and stoichiometric. A learned potential (PET-OMat) chose its cut and starting positions, from which r²SCAN relaxed it, with its middle held. A reconstruction may have been missed, and no other thickness was tried.", "The values leave out spin–orbit coupling."], "values": {"mean_surface_energy_J_per_m2": 1.57, "work_function_eV": [3.36, 3.9], "mean_tensile_surface_stress_averaged_over_directions_N_per_m": 1.1, "outer_atoms_move_out_from_slab_middle_A": [{"Sc": -0.18}, {"Ga": -0.23}]}, "structure": {"cell": {"a": 4.692, "c": 22.9}, "sites": [["Sc", "6c", 0, 0, 0.1229], ["Sc", "6c", 0, 0, 0.3732], ["Pt", "3a", 0, 0, 0], ["Zn", "6c", 0, 0, 0.248], ["Ga", "3b", 0, 0, 0.5]], "relaxed_in": "r²SCAN", "starting_structure": "a calculated one from the Alexandria database", "slab": {"atoms": 24, "thickness_A": 12.0, "surface_cell": {"a": 4.69, "b": 8.1, "gamma": 106.8}}}, "ground_state": {"method": "r²SCAN", "program": "dft", "energy_above_hull_meV_per_atom": 0, "magnetic_order": "none"}, "notes_on_the_results": {"notes": ["Another cut of this face gives 1.54 J/m²."]}, "run_times": {"this_property": ["The learned potential PET-OMat, first guess at the structure, which DFT may not use (8 atoms): 8 s on 4 vCPUs (AMD EPYC).", "The learned potential PET-OMat, screening and relaxations of candidate slabs, 3 runs (at most 112 atoms): from 29 s (1 face) to 3.1 min (15 faces) on 16 vCPUs, summing to 4.1 min.", "r²SCAN relaxation in a fixed cell, 5 runs (cell with vacuum): from 19 s (16 atoms, 64 k-points, 4 steps) to 2.4 min (48 atoms, 24 k-points, 5 steps) on 16 vCPUs, summing to 6.3 min.", "r²SCAN single point, 8 runs: from 18 s (16 atoms, 144 k-points, cell with vacuum) to 2.3 min (24 atoms, 84 k-points, cell with vacuum) on 16 vCPUs, summing to 8.3 min.", "r²SCAN single point, 2 runs (8 atoms): 70 s (1,296 k-points) and 74 s (1,372 k-points) on 4 vCPUs (Intel Xeon).", "Together these used 5.2 vCPU-hours.", "These runs were for 5 cuts of its faces together."]}}